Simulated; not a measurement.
{"title": "Infrared bands before and after a step. First ligand exchange, on hydroxylated α-Al₂O₃(0001), with 15.3 bridging OH per nm²: MoF₆ binds at O–H and loses F as HF", "sort": "first ligand exchange", "process": "Steps of this sort occur in a precursor's half-cycle of atomic layer deposition. These molecules and this surface are one of many combinations that were calculated for comparison, and need not be a working process.", "equation": "O–H* + MoF₆ → O–MoF₅* + HF", "notation": "A star marks what is bound to the surface.", "surface": "hydroxylated α-Al₂O₃(0001), with 15.3 bridging OH per nm²", "molecules": ["MoF₆, molybdenum hexafluoride", "HF, hydrogen fluoride"], "series": [{"series": "on several surfaces: MoF₆ binds at X–H and loses F as HF", "what_changes": "the surface", "here": "hydroxylated α-Al₂O₃(0001), with 15.3 bridging OH per nm²"}, {"series": "on hydroxylated α-Al₂O₃(0001), with 15.3 bridging OH per nm²: MF₆ binds at O–H and loses F as HF", "what_changes": "the central atom M", "here": "Mo"}, {"series": "on hydroxylated α-Al₂O₃(0001), with 15.3 bridging OH per nm²: MoF₆ loses one F after another, the first as it arrives from the gas", "what_changes": "the number of ligands already lost", "here": 0}], "method": {"structures": "The slab was cut from the bulk crystal, with 4 Al–O₃–Al layers, of which the lowest is held. Each outer Al was replaced by three H. Its back is bare and relaxed. The cell has r²SCAN+rVV10's own lattice constants. A learned potential (or in a few steps a rule) proposed the step's product, and r²SCAN+rVV10 in our DFT code relaxed it and the surface before the step. Lower forms may exist. The periodic cell is 12.58 by 12.58 Å at 120°, with about 10 Å of vacuum along z. For this record each method relaxed all but the 35 held atoms again, in that same cell, by our quasi-Newton optimiser on VASP's forces, to 0.015 eV/Å unless a doubt says otherwise.", "dft": "Plane-wave PAW DFT in VASP 6.6.1, with a cutoff of 520 eV, the Γ point alone, Gaussian smearing of 0.01 eV, a dipole correction, and no spin unless a note says so. A value is r²SCAN+rVV10's unless it names another method.", "vibrations": "Each method's force constants are from central differences of its forces, at ±0.03 Å, or ±0.015 Å for an H on C, N, O, F or another H. Only the atoms whose positions are listed move: the added and the reacting groups, some other groups whose bond to H the step stretches, shortens or turns, and some of the atoms that hold them. The others are held in place, and atoms that a translation of the slab relates share their constants.", "bands": "A band gathers nearby modes with one assignment, and gives their summed intensity and their mean wavenumber, weighted by the intensities of r²SCAN+rVV10's modes. Another method's modes, and those with every moving H replaced by D, are matched by overlap, and left out where that is poor. Modes under 300 cm⁻¹ aren't given, nor the slab's own, nor most that are dark because like groups move out of phase. A band's coupling is the kinetic energy that the held neighbours would have as free masses, as a share of its own. It's stated from 4%, where the band is less sure, and the band is left out from 8%, or from 30% for a ligand's own motion. Some that are given still lie among the slab's own phonons, and would mix with them.", "assignments": "Our code makes the assignments, by each bond's share of the potential energy and the bends' kinetic energies. Shares are rough for bends, and for bonds in a ring or a bridge, so a name with a share under half is unsure too. “On” lists a group's bonded neighbours, and a dash says nothing of a bond's order. Symmetric and antisymmetric compare a bridge's bonds to like atoms, and otherwise the like bonds of the atom that is named first. A skeletal bend changes the directions of the named atom's bonds to heavy atoms. Its share is scaled down above 1100 cm⁻¹, where such motion is mostly recoil. A group is called hydrogen-bonded if its H points towards a C, N, O or F within 2.2 Å, and weakly so within 2.6 Å. Those limits are 2.3 and 2.9 Å for a heavier chalcogen or halogen, and 1.8 and 2.05 Å for a hydride. A force constant is the Cartesian one between the bond's two atoms, along the bond, and not a valence one.", "intensities": "An intensity is the usual double-harmonic one, per mole of cells, for only the named directions of the field. The normal one is from the slope of the whole cell's dipole, so it includes the slab's screening, and is that for a field in the vacuum. That slope is found from the forces in fields of ±0.1 V/Å in PBEsol, and otherwise from the displacements. The in-plane one sums both directions, from PBEsol's Born charges by perturbation theory, with no dipole correction. These are rough on so few k-points, and what their sum misses zero by is taken off the slab's own heavy atoms.", "anharmonicity": "“With anharmonicity” is an estimate for stretches of H, which takes each bond as a Morse oscillator whose exponent is from DFT's forces at ±0.06 Å, with one exponent for all of a carbon's H. It's rough for hydrogen-bonded groups."}, "known_errors": ["Against 27 measured bands of groups on oxides and nitrides, mostly as powders or films, r²SCAN+rVV10's wavenumbers (with anharmonicity for stretches of H, and otherwise harmonic) are a median 1.5% off, or 27 cm⁻¹, with 11 too high. 25 are within 6%, and the worst is 9% off. Of 24 differences of 20 cm⁻¹ or more between like bands, 19 have the right sign, and their median error is 60%. 2 more measured bands couldn't be matched with a calculated one. 1 hadn't finished, and couldn't turn the verdict. That missed our marks, which were a median of 2.5%, nine in ten within 6%, four signs in five, and differences to 50%.", "Intensities weren't checked on surfaces. In 21 measured bands of 8 small gases, r²SCAN+rVV10's are a median 18% off, and lie between 0.7 and 1.6 times the measured ones, which are themselves unsure by 10 to 20%.", "The former's intensities of over 10 km/mol changed by a median of under 1% (at most 87%).", "The former's intensities of over 10 km/mol changed by a median 3% (at most 25%).", "Wavenumbers are unscaled, and are for this one structure at rest, with its periodic images moving in phase. Overtones, Fermi resonances, line widths, temperature, other conformers and sites, and coupling to groups that are held are all left out."], "before_the_step": {"moving_atoms": "H₇O₇", "modes_given": "15 of 42", "bands": [{"assignment": "O–H stretch of OH on two Al", "at": "O121 O123 O124", "modes": 3, "harmonic_per_cm": {"r²SCAN+rVV10": 3865, "rev-vdW-DF2": 3732, "PBEsol": 3757}, "with_anharmonicity_per_cm": 3678, "harmonic_with_D_per_cm": 2813, "bond_Å": {"r²SCAN+rVV10": 0.957, "rev-vdW-DF2": 0.968, "PBEsol": 0.968}, "force_constant_eV_per_Å2": 51.1}, {"assignment": "O–H stretch of OH on two Al", "at": "O113 O114 O116", "modes": 3, "harmonic_per_cm": {"r²SCAN+rVV10": 3806, "rev-vdW-DF2": 3672, "PBEsol": 3675}, "with_anharmonicity_per_cm": 3619, "harmonic_with_D_per_cm": 2769, "bond_Å": {"r²SCAN+rVV10": 0.961, "rev-vdW-DF2": 0.972, "PBEsol": 0.973}, "force_constant_eV_per_Å2": 49.2}, {"assignment": "O–H stretch of hydrogen-bonded OH on two Al", "at": "O128", "modes": 1, "harmonic_per_cm": {"r²SCAN+rVV10": 3584, "rev-vdW-DF2": 3429, "PBEsol": 3403}, "with_anharmonicity_per_cm": 3375, "harmonic_with_D_per_cm": 2609, "normal_intensity_km_per_mol": {"r²SCAN+rVV10": 0.3, "rev-vdW-DF2": 0.2, "PBEsol": 0.2}, "bond_Å": {"r²SCAN+rVV10": 0.973, "rev-vdW-DF2": 0.986, "PBEsol": 0.989}, "force_constant_eV_per_Å2": 43.7, "hydrogen_bond": "2.08 Å from H to O"}, {"assignment": "bend of OH on two Al", "at": "O113 O114 O116 O128", "modes": 5, "harmonic_per_cm": {"r²SCAN+rVV10": 941, "rev-vdW-DF2": 929, "PBEsol": 925}, "range_per_cm": [887, 969], "harmonic_with_D_per_cm": 707}, {"assignment": "bend of OH on two Al", "at": "O121 O124", "coupling_percent": 6, "modes": 1, "harmonic_per_cm": {"r²SCAN+rVV10": 811, "rev-vdW-DF2": 795, "PBEsol": 783}, "harmonic_with_D_per_cm": 640, "normal_intensity_km_per_mol": {"r²SCAN+rVV10": 0.0, "rev-vdW-DF2": 0.0, "PBEsol": 0.0}}, {"assignment": "bend of OH on two Al", "at": "O114 O116 O121 O123 O124", "coupling_percent": 6, "modes": 2, "harmonic_per_cm": {"r²SCAN+rVV10": 763, "rev-vdW-DF2": 749, "PBEsol": 737}, "harmonic_with_D_per_cm": 610}], "strongest_left_out_for_their_coupling": ["Al–O stretch of OH on two Al", "bend of OH on two Al", "symmetric Al–O stretch of OH on two Al", "skeletal bend at OH on two Al"], "agreement": "rev-vdW-DF2's wavenumbers lie a mean 2.7% below r²SCAN+rVV10's, and it agrees on the order of 4 of 4 pairs of bands 20 to 200 cm⁻¹ apart. PBEsol's wavenumbers lie a mean 3.3% below r²SCAN+rVV10's, and it agrees on the order of 4 of 4 pairs of bands 20 to 200 cm⁻¹ apart.", "positions_Å": "O113 2.45 2.00 11.35; O114 1.55 6.67 11.35; O116 6.04 5.11 11.35; O121 0.62 4.21 11.31; O123 5.11 2.66 11.31; O124 4.21 7.32 11.31; O128 3.17 4.65 11.37; H134 2.85 1.71 12.18; H135 1.95 6.38 12.18; H137 6.44 4.82 12.18; H141 0.79 4.47 12.22; H143 5.28 2.92 12.22; H144 4.38 7.58 12.22; H151 3.92 5.27 11.39"}, "after_the_step": {"moving_atoms": "AlMoH₆O₇F₅", "modes_given": "23 of 60", "bands": [{"assignment": "O–H stretch of hydrogen-bonded OH on two Al", "at": "O114", "modes": 1, "harmonic_per_cm": {"r²SCAN+rVV10": 3831, "rev-vdW-DF2": 3692, "PBEsol": 3687}, "with_anharmonicity_per_cm": 3635, "harmonic_with_D_per_cm": 2791, "bond_Å": {"r²SCAN+rVV10": 0.958, "rev-vdW-DF2": 0.969, "PBEsol": 0.971}, "force_constant_eV_per_Å2": 50.5, "hydrogen_bond": "1.99 Å from H to F"}, {"assignment": "O–H stretch of weakly hydrogen-bonded OH on two Al", "at": "O116", "share_percent": 59, "mixed_with": "O–H stretch of hydrogen-bonded OH on two Al (40%)", "modes": 1, "harmonic_per_cm": {"r²SCAN+rVV10": 3796, "rev-vdW-DF2": 3660, "PBEsol": 3677}, "with_anharmonicity_per_cm": 3605, "harmonic_with_D_per_cm": 2763, "bond_Å": {"r²SCAN+rVV10": 0.962, "rev-vdW-DF2": 0.973, "PBEsol": 0.973}, "force_constant_eV_per_Å2": 49.0, "hydrogen_bond": "2.23 Å from H to F"}, {"assignment": "O–H stretch of hydrogen-bonded OH on two Al", "at": "O113 O121 O123", "modes": 3, "harmonic_per_cm": {"r²SCAN+rVV10": 3767, "rev-vdW-DF2": 3626, "PBEsol": 3613}, "range_per_cm": [3759, 3786], "with_anharmonicity_per_cm": 3570, "harmonic_with_D_per_cm": 2742, "bond_Å": {"r²SCAN+rVV10": 0.962, "rev-vdW-DF2": 0.973, "PBEsol": 0.975}, "force_constant_eV_per_Å2": 48.6, "hydrogen_bond": "1.92 Å from H to F"}, {"assignment": "O–H stretch of hydrogen-bonded OH on two Al", "at": "O124", "modes": 1, "harmonic_per_cm": {"r²SCAN+rVV10": 3672, "rev-vdW-DF2": 3502, "PBEsol": 3464}, "with_anharmonicity_per_cm": 3461, "harmonic_with_D_per_cm": 2675, "bond_Å": {"r²SCAN+rVV10": 0.967, "rev-vdW-DF2": 0.979, "PBEsol": 0.983}, "force_constant_eV_per_Å2": 46.3, "hydrogen_bond": "1.96 Å from H to O"}, {"assignment": "bend of OH on two Al", "at": "O113 O114 O116 O121 O123 O124", "modes": 4, "harmonic_per_cm": {"r²SCAN+rVV10": 963, "rev-vdW-DF2": 947, "PBEsol": 943}, "range_per_cm": [932, 992], "by_field_per_cm": {"normal": 979, "in_plane": 962}, "harmonic_with_D_per_cm": 739}, {"assignment": "Mo–O stretch of O on Al and Mo", "at": "O128", "modes": 1, "harmonic_per_cm": {"r²SCAN+rVV10": 873, "rev-vdW-DF2": 837, "PBEsol": 853}, "harmonic_with_D_per_cm": 874, "bond_Å": {"r²SCAN+rVV10": 1.759, "rev-vdW-DF2": 1.771, "PBEsol": 1.763}, "force_constant_eV_per_Å2": 31.9}, {"assignment": "bend of OH on two Al", "at": "O114 O116 O121 O123", "modes": 2, "harmonic_per_cm": {"r²SCAN+rVV10": 859, "rev-vdW-DF2": 836, "PBEsol": 824}, "range_per_cm": [853, 867]}, {"assignment": "bend of OH on two Al", "at": "O116 O124", "modes": 1, "harmonic_per_cm": {"r²SCAN+rVV10": 775, "rev-vdW-DF2": 780, "PBEsol": 786}}, {"assignment": "bend of OH on two Al", "at": "O113 O121", "share_percent": 55, "mixed_with": "Mo–F stretch of F on Mo (36%)", "coupling_percent": 6, "modes": 1, "harmonic_per_cm": {"r²SCAN+rVV10": 718, "rev-vdW-DF2": 708, "PBEsol": 713}, "normal_intensity_km_per_mol": {"r²SCAN+rVV10": 0.2, "rev-vdW-DF2": 2.8, "PBEsol": 1.0}}, {"assignment": "Al–O stretch of OH on two Al", "at": "O113 O123", "share_percent": 54, "mixed_with": "symmetric Mo–F stretch of F on Mo (20%)", "coupling_percent": 6, "modes": 3, "harmonic_per_cm": {"r²SCAN+rVV10": 696, "rev-vdW-DF2": 680, "PBEsol": 681}, "range_per_cm": [685, 708], "by_field_per_cm": {"normal": 688, "in_plane": 697}, "bond_Å": {"r²SCAN+rVV10": 1.801, "rev-vdW-DF2": 1.811, "PBEsol": 1.811}, "force_constant_eV_per_Å2": 12.0}, {"assignment": "Mo–F stretch of F on Mo", "at": "F157 F158 F160", "share_percent": 77, "modes": 1, "harmonic_per_cm": {"r²SCAN+rVV10": 676, "rev-vdW-DF2": 652, "PBEsol": 662}, "bond_Å": {"r²SCAN+rVV10": 1.871, "rev-vdW-DF2": 1.884, "PBEsol": 1.872}, "force_constant_eV_per_Å2": 20.5}, {"assignment": "antisymmetric Mo–F stretch of F on Mo", "at": "F157 F158 F159", "share_percent": 61, "mixed_with": "bend of OH on two Al (24%)", "coupling_percent": 7, "modes": 2, "harmonic_per_cm": {"r²SCAN+rVV10": 613, "rev-vdW-DF2": 597, "PBEsol": 607}, "range_per_cm": [610, 619], "bond_Å": {"r²SCAN+rVV10": 1.877, "rev-vdW-DF2": 1.891, "PBEsol": 1.88}, "force_constant_eV_per_Å2": 19.4}, {"assignment": "Mo–F stretch of F on Mo", "at": "F161", "share_percent": 71, "coupling_percent": 6, "modes": 1, "harmonic_per_cm": {"r²SCAN+rVV10": 575, "rev-vdW-DF2": 556, "PBEsol": 560}, "bond_Å": {"r²SCAN+rVV10": 1.891, "rev-vdW-DF2": 1.906, "PBEsol": 1.896}, "force_constant_eV_per_Å2": 17.9}, {"assignment": "antisymmetric Mo–F stretch of F on Mo", "at": "F157 F159", "share_percent": 50, "mixed_with": "bend of OH on two Al (18%)", "coupling_percent": 11, "modes": 1, "harmonic_per_cm": {"r²SCAN+rVV10": 552, "rev-vdW-DF2": 534, "PBEsol": 537}, "normal_intensity_km_per_mol": {"r²SCAN+rVV10": 1.9, "rev-vdW-DF2": 0.0, "PBEsol": 12}, "bond_Å": {"r²SCAN+rVV10": 1.88, "rev-vdW-DF2": 1.895, "PBEsol": 1.884}, "force_constant_eV_per_Å2": 18.8}], "strongest_left_out_for_their_coupling": ["Al–O stretch of OH on two Al", "skeletal bend at Al on six O", "bend of OH on two Al", "skeletal bend at OH on two Al", "skeletal bend at Mo on five F and O"], "agreement": "rev-vdW-DF2's wavenumbers lie a mean 2.8% below r²SCAN+rVV10's, and it agrees on the order of 37 of 37 pairs of bands 20 to 200 cm⁻¹ apart. PBEsol's wavenumbers lie a mean 2.5% below r²SCAN+rVV10's, and it agrees on the order of 37 of 37 pairs of bands 20 to 200 cm⁻¹ apart.", "positions_Å": "Al109 3.61 3.07 10.47; O113 2.44 1.99 11.31; O114 1.68 6.55 11.29; O116 6.02 5.15 11.34; O121 0.65 4.24 11.27; O123 5.15 2.63 11.30; O124 4.28 7.38 11.32; O128 3.33 4.38 11.97; H134 2.63 1.80 12.23; H135 1.61 6.45 12.24; H137 6.29 4.90 12.23; H141 0.74 4.54 12.18; H143 5.37 2.77 12.22; H151 4.59 6.48 11.48; Mo155 3.37 4.50 13.72; F157 2.74 2.73 13.89; F158 3.31 4.47 15.60; F159 5.13 3.85 13.82; F160 4.02 6.21 13.83; F161 1.61 5.18 13.77"}, "difference_spectrum": {"about": "r²SCAN+rVV10's harmonic spectrum of the moving groups alone, after the step less before, for a field along the normal, with Gaussian lines 20 cm⁻¹ wide at half height. These are its largest peaks above 1060 cm⁻¹ that come from the bands given, each as the km/mol of one line of the same height. A band that only shifts makes a loss beside a gain, though one of the two can be too low or too weak to be listed. Gases aren't included. Nor are any groups that were held, whose intensities can change by as much or more, as an adsorbate screens or turns them.", "peaks": [{"per_cm": 3865, "mostly": "O–H stretch of OH on two Al"}, {"per_cm": 3831, "mostly": "O–H stretch of hydrogen-bonded OH on two Al"}, {"per_cm": 3811, "mostly": "O–H stretch of OH on two Al"}, {"per_cm": 3793, "mostly": "O–H stretch of weakly hydrogen-bonded OH on two Al"}, {"per_cm": 3768, "mostly": "O–H stretch of hydrogen-bonded OH on two Al"}, {"per_cm": 3672, "mostly": "O–H stretch of hydrogen-bonded OH on two Al"}], "held_groups": "By PBEsol's forces in fields of ±0.1 V/Å, and with each bond as a local mode, the held bonds' stretches' summed normal intensity goes from 72 to 88 km/mol for 14 O–H."}, "run_times": ["r²SCAN+rVV10 relaxation in VASP, after a rough warm-up in PBEsol, 2 runs (154 to 159 atoms): 2,614 to 10,923 s each on 32 vCPUs (AMD EPYC).", "r²SCAN+rVV10 force constants and dipole derivatives by finite differences in VASP, after a rough warm-up in PBEsol, 10 runs (154 to 159 atoms): 2,465 to 12,181 s each on 32 vCPUs (AMD EPYC, Intel Xeon).", "rev-vdW-DF2 relaxation in VASP, after a rough warm-up in PBEsol, 2 runs (154 to 159 atoms): 1,733 to 3,369 s each on 16 vCPUs (AMD EPYC).", "rev-vdW-DF2 force constants and dipole derivatives by finite differences in VASP, after a rough warm-up in PBEsol, 8 runs (154 to 159 atoms): 1,270 to 14,676 s each on 16 vCPUs (AMD EPYC).", "PBEsol relaxation in VASP, after a rough warm-up in PBEsol, 2 runs (154 to 159 atoms): 1,087 to 1,414 s each on 16 vCPUs (AMD EPYC, Intel Xeon).", "PBEsol force constants and dipole derivatives by finite differences in VASP, after a rough warm-up in PBEsol, 8 runs (154 to 159 atoms): 695 to 6,387 s each on 16 vCPUs (AMD EPYC, Intel Xeon).", "PBEsol Born charges by perturbation theory in VASP, after a rough warm-up in PBEsol, 2 runs (154 to 159 atoms): 2,420 to 4,055 s each on 16 vCPUs (AMD EPYC, Intel Xeon).", "PBEsol forces in two fields along the normal in VASP, after a rough warm-up in PBEsol, 2 runs (154 to 159 atoms): 464 to 676 s each on 16 vCPUs (AMD EPYC)."]}